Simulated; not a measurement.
{"formula": "LiVO2", "space_group": "R-3m", "property": "sound speeds, the Debye temperature, and rough estimates of the thermal conductivity", "method": {"name": "Christoffel's equation for sound, starting from the crystal as relaxed in LDA", "program": "dft", "run_in": "LDA", "by_quantity": ["Debye temperature, longitudinal speed of sound, transverse speed of sound: LDA, from the elastic constants"], "in_general": "The elastic constants, from strained cells in the ground state's own method, give the speeds and the Debye temperature. Cahill's model gives the conductivity of a glass, and Slack's formula a rough one for the crystal, with no scattering calculated and the anharmonicity guessed from Poisson's ratio. In our test on 51 measured crystals, with r²SCAN's elastic constants, Slack's was typically off by a factor of 2.6, either way. The ground state's own program gives the stresses. Our own scripts fit the elastic constants to them, and apply the published formulas."}, "values": {"longitudinal_sound_speed_of_a_polycrystal_in_km/s": 7.94, "shear_sound_speed_of_a_polycrystal_in_km/s": 4.5, "Debye_mean_of_the_sound_speeds_in_km/s": 4.99, "highest_sound_speed_in_any_direction_in_km/s": 8.38, "lowest_sound_speed_in_any_direction_in_km/s": 3.98, "acoustic_impedance_of_a_polycrystal_in_MRayl": 37.6, "Debye_temperature_from_the_elastic_constants_in_K": 746, "least_lattice_thermal_conductivity_at_300_K_by_Cahill's_model_in_W/(m_K)": 1.68, "lattice_thermal_conductivity_at_300_K_by_Slack's_formula_in_W/(m_K)": null}, "structure": {"cell": {"a": 2.73, "c": 14.653}, "sites": [["Li", "3a", 0, 0, 0], ["V", "3b", 0, 0, 0.5], ["O", "6c", 0, 0, 0.2477]], "relaxed_in": "LDA", "starting_structure": "a calculated one from the Materials Project"}, "notes_on_the_results": {"notes": ["Sound, from the elastic constants by the DFT code's LDA: in a polycrystal 7.94 km/s lengthwise and 4.50 in shear, from a bulk modulus of 171 GPa, a shear modulus of 95.9 GPa and a density of 4.74 g/cm³. Its acoustic impedance is 37.6 MRayl.", "The three waves' speeds in km/s are 8.25, 4.97 and 3.98 along a; 7.86, 4.25 and 4.25 along c. Over all directions they range from 3.98 to 8.38.", "Debye temperature: 746 K, from a mean speed of 4.99 km/s, which is over the single crystal's directions and weights the slowest waves most.", "Cahill's model gives 1.68 W/(m K) at 300 K for the conductivity that its lattice would have as a glass, which is roughly the least that it could have.", "In LDA it is a metal, whose electrons carry and scatter heat, so Slack's estimate is left out."]}, "run_times": {"this_calculation": ["LDA relaxation in a fixed cell for the elastic constants, 4 runs (4 atoms, 27×27×27 k-mesh): from 40 s (4 steps) to 83 s (5 steps) on 16 vCPUs, summing to 4.3 min."]}}